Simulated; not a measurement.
{"material": "amorphous Si₅₇C₄₃ at 2.589 g/cm³", "family": "covalent amorphous films", "design": {"base": "Si", "second": "C", "second_percent": 43, "third": null, "third_percent": 0, "fourth": null, "fourth_percent": 0, "packing": 102}, "nominal_atomic_percent": {"C": 43.0, "Si": 57.0}, "method": "One cell of this glass, which learned potentials quenched from the melt and DFT then relaxed. One cell's values scatter about the glass's. Springs hindered gas molecules from forming while it was hot, and where there is Si they also hinder any O from bonding to C or H. The density is an input. So fast a quench leaves far more dangling bonds than a real film has, and the composition may really crystallise or unmix. VASP then calculated the cells in r²SCAN+rVV10 at one k-point, without spin. A cell counts as relaxed if no force is over 0.15 eV/Å. A learned potential proposes how the ions follow a strain or a field, and directions in which it slides are pinned. That can leave one cell's modulus a fifth too high. The moduli are Voigt's averages, an upper bound. Neighbours are counted within 0.4 Å of the sum of their covalent radii but not across four-membered rings, and their means are over the atoms other than hydrogen. The mean bond length averages each kind of bond's median, and leaves out bonds to hydrogen. The formation energy is from the elements' crystals and molecules, whose runs had their own cutoff and k-meshes, with no correction. The electrons' responses are plain r²SCAN's. The spectrum is of independent electrons on a finer mesh, with the empty bands raised by HSE06's shift. The index is at 633 nm, from ε∞ in a finite field, with that spectrum's dispersion. A defect's absorption can pull a cell's index below √ε∞.", "check_against_measurements": {"summary": "Against measurements on deposited films, at their measured densities, this method's mean error, and its root-mean-square error in a change, were: Young's modulus 15% high and 31% (9 cases, and 4 with no value); index 31% high and 76% (10 cases, and 7 with no value); dielectric constant κ 4% low and 23% (13 cases, and 1 with no value). Over amorphous materials of all sorts, they were 1% high and 2% for 50 bond lengths, and 1% high and 13% for 53 coordination numbers. The index did no better than predicting no change. No formation energy or thermal conductivity was compared.", "properties": {"Young's modulus": {"bar": "missed, with an error in a change of 31%, against a bar of 22% and 143% for predicting no change", "least_change_taken_as_resolved": "37%"}, "dielectric constant κ": {"bar": "missed, with an error in a change of 23%, against a bar of 15% and 40% for predicting no change", "least_change_taken_as_resolved": "27%"}, "mean bond length": {"bar": "missed, with an error in a change of 2.7% among films, against a bar of 2% and 22% for predicting no change", "least_change_taken_as_resolved": "4%"}, "mean coordination number": {"bar": "missed, with an error in a change of 13% (15% among films), against a bar of 10% and 69% for predicting no change", "least_change_taken_as_resolved": "17%"}}, "failed": {"refractive index": "an error in a change of 76%, against a bar of 3.5% and 18% for predicting no change"}}, "atoms_in_the_cell": {"C": 43, "Si": 57}, "density_g_per_cm3": 2.589, "youngs_modulus_gpa": 214.904, "mean_coordination": 3.92, "mean_bond_length_angstrom": 1.99, "formation_energy_ev_per_atom": 0.233, "pressure_gpa": -9.094, "bulk_modulus_gpa": 100.698, "shear_modulus_gpa": 93.901, "failures": [], "structure_from_the_learned_potential": {"cubic_cell_side_angstrom": 11.074, "positions_angstrom": {"C": [[4.938, 10.528, 0.808], [9.853, 9.845, 10.397], [2.925, 0.247, 5.915], [3.831, 9.84, 9.07], [10.62, 8.44, 2.201], [9.586, 8.466, 5.22], [1.187, 0.585, 9.57], [9.261, 1.281, 9.052], [4.255, 7.561, 0.661], [10.944, 0.522, 1.437], [5.587, 10.831, 3.932], [7.299, 8.458, 6.819], [0.012, 10.195, 7.198], [6.889, 2.805, 7.855], [6.615, 2.608, 4.706], [6.535, 7.667, 3.957], [6.918, 10.262, 9.403], [1.57, 8.605, 4.901], [5.582, 0.25, 7.001], [7.758, 0.967, 0.807], [10.135, 7.527, 8.52], [5.783, 7.292, 9.024], [3.643, 2.276, 3.876], [9.224, 3.164, 6.303], [1.7, 7.248, 7.705], [2.583, 1.606, 0.989], [10.907, 5.318, 6.429], [9.727, 2.951, 3.126], [4.38, 8.453, 6.24], [3.928, 5.149, 8.688], [4.298, 3.013, 6.753], [11.052, 0.262, 4.63], [5.428, 2.389, 1.535], [8.191, 0.235, 6.335], [2.581, 10.621, 2.995], [5.195, 5.065, 3.138], [1.87, 9.503, 0.426], [1.212, 3.102, 5.427], [5.804, 5.531, 6.214], [5.054, 1.636, 9.911], [2.896, 5.696, 5.523], [0.335, 5.898, 3.66], [8.307, 5.13, 4.38]], "Si": [[7.781, 8.426, 5.03], [5.615, 5.52, 9.689], [2.972, 2.253, 5.67], [9.665, 2.868, 10.108], [6.551, 2.299, 0.019], [1.033, 1.237, 0.117], [4.219, 8.04, 9.798], [6.467, 5.814, 4.41], [2.622, 7.524, 6.093], [6.506, 0.71, 5.334], [11.019, 3.475, 6.798], [2.715, 6.555, 9.116], [9.081, 5.227, 6.139], [8.996, 7.526, 6.986], [4.094, 10.222, 7.079], [5.801, 7.352, 7.114], [8.418, 3.24, 4.526], [2.754, 4.3, 9.931], [2.798, 8.8, 3.457], [8.442, 1.853, 7.406], [0.585, 8.686, 8.234], [4.066, 4.889, 6.834], [10.987, 9.747, 0.889], [9.474, 1.815, 1.433], [5.251, 3.117, 3.268], [6.943, 8.442, 9.96], [5.15, 10.86, 10.011], [5.429, 6.055, 1.174], [7.072, 10.268, 7.508], [6.037, 0.533, 1.876], [0.834, 0.256, 3.007], [0.22, 6.094, 8.039], [10.709, 0.05, 8.873], [3.083, 10.779, 1.24], [0.181, 2.214, 4.131], [7.1, 7.58, 2.124], [9.734, 5.159, 3.038], [5.276, 1.891, 8.028], [2.231, 2.57, 2.637], [7.363, 3.791, 9.443], [3.532, 5.667, 3.738], [2.503, 7.886, 1.315], [6.112, 3.587, 6.323], [9.261, 8.065, 10.147], [8.384, 0.004, 10.293], [11.04, 7.906, 3.963], [1.707, 5.721, 2.321], [5.636, 8.789, 0.874], [5.024, 8.838, 4.365], [0.535, 3.911, 9.091], [9.804, 10.398, 5.785], [3.965, 2.501, 0.148], [2.008, 9.994, 9.685], [1.271, 10.445, 5.745], [1.142, 5.05, 5.168], [3.771, 0.392, 4.138], [9.413, 7.234, 1.466]]}}, "structure_relaxed_by_dft": {"cubic_cell_side_angstrom": 11.074, "positions_angstrom": {"C": [[4.951, 10.553, 0.807], [9.862, 9.854, 10.364], [2.972, 0.216, 5.857], [3.846, 9.82, 9.067], [10.626, 8.476, 2.197], [9.515, 8.485, 5.195], [1.21, 0.604, 9.546], [9.267, 1.291, 9.044], [4.25, 7.586, 0.682], [10.951, 0.552, 1.412], [5.729, 0.06, 3.725], [7.24, 8.467, 6.811], [0.022, 10.197, 7.185], [6.896, 2.795, 7.839], [6.638, 2.684, 4.712], [6.516, 7.623, 3.954], [6.916, 10.269, 9.385], [1.537, 8.598, 4.942], [5.589, 0.239, 6.938], [7.758, 0.985, 0.808], [10.077, 7.531, 8.505], [5.794, 7.282, 9.06], [3.65, 2.293, 3.855], [9.228, 3.161, 6.288], [1.651, 7.228, 7.796], [2.587, 1.615, 0.994], [10.888, 5.325, 6.44], [9.746, 2.958, 3.111], [4.304, 8.309, 6.318], [3.951, 5.147, 8.724], [4.306, 2.988, 6.756], [11.062, 0.271, 4.61], [5.424, 2.444, 1.48], [8.208, 0.24, 6.314], [2.592, 10.65, 2.984], [5.232, 5.056, 3.121], [1.864, 9.507, 0.413], [1.21, 3.088, 5.436], [5.818, 5.515, 6.219], [5.05, 1.641, 9.883], [2.847, 5.65, 5.624], [0.364, 5.92, 3.68], [8.353, 5.148, 4.363]], "Si": [[7.688, 8.472, 5.016], [5.619, 5.52, 9.722], [2.996, 2.237, 5.643], [9.636, 2.88, 10.102], [6.559, 2.302, 11.064], [1.069, 1.213, 0.105], [4.212, 8.015, 9.814], [6.528, 5.766, 4.392], [2.553, 7.459, 6.19], [6.525, 0.771, 5.251], [11.012, 3.466, 6.794], [2.685, 6.53, 9.201], [9.085, 5.233, 6.118], [8.941, 7.54, 6.97], [4.109, 10.173, 7.027], [5.77, 7.311, 7.151], [8.431, 3.262, 4.519], [2.769, 4.268, 9.935], [2.724, 8.859, 3.472], [8.448, 1.844, 7.387], [0.543, 8.697, 8.254], [4.052, 4.854, 6.868], [10.995, 9.76, 0.868], [9.463, 1.83, 1.421], [5.262, 3.138, 3.252], [6.942, 8.461, 9.984], [5.158, 10.865, 10.009], [5.415, 6.057, 1.199], [7.062, 10.288, 7.48], [6.039, 0.587, 1.904], [0.856, 0.293, 2.982], [0.177, 6.094, 8.048], [10.715, 0.047, 8.883], [3.096, 10.78, 1.23], [0.172, 2.206, 4.15], [7.097, 7.57, 2.124], [9.779, 5.151, 3.036], [5.27, 1.869, 7.999], [2.246, 2.604, 2.631], [7.355, 3.794, 9.41], [3.714, 5.933, 3.91], [2.495, 7.885, 1.311], [6.12, 3.593, 6.319], [9.242, 8.067, 10.145], [8.38, 0.017, 10.281], [11.016, 7.931, 3.975], [1.825, 5.798, 2.442], [5.639, 8.819, 0.922], [4.694, 8.09, 4.417], [0.528, 3.905, 9.089], [9.806, 10.39, 5.776], [3.985, 2.48, 0.153], [2.022, 10.005, 9.666], [1.294, 10.447, 5.73], [1.137, 5.039, 5.193], [3.887, 0.389, 4.075], [9.427, 7.249, 1.472]]}}, "run_times": ["melt and quenches on learned NEPs in LAMMPS, and an anneal on PET-MAD-S 1.6, 6 runs (100 atoms): 5,295 to 6,108 s each on 4 vCPUs (AMD EPYC).", "r²SCAN+rVV10 relaxation in VASP, 6 runs (100 atoms): 341 to 854 s each on 16 vCPUs (AMD EPYC, Intel Xeon).", "r²SCAN response to a field in VASP, 4 runs (100 atoms): 1,014 to 1,729 s each on 16 vCPUs (AMD EPYC, Intel Xeon).", "r²SCAN+rVV10 force constants in VASP, 4 runs (100 atoms): 420 to 529 s each on 16 vCPUs (AMD EPYC, Intel Xeon).", "r²SCAN+rVV10 elastic constants in VASP, 6 runs (100 atoms): 495 to 955 s each on 16 vCPUs (AMD EPYC, Intel Xeon).", "HSE06 levels in VASP, 4 runs (100 atoms): 73 to 148 s each on 16 vCPUs (AMD EPYC, Intel Xeon).", "r²SCAN optical spectrum in VASP, 4 runs (100 atoms): 241 to 380 s each on 16 vCPUs (AMD EPYC, Intel Xeon)."]}